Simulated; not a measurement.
{"formula": "La4Cu6MnS10", "space_group": "P-1", "property": "vacancy", "of": {"defect": "Cu vacancy", "site": ["Cu", "2i", 0.2764, 0.7039, 0.1543], "charge": 0}, "method": {"name": "r²SCAN supercell, relaxed in a fixed cell", "program": "dft", "known_error": "In 25 pure metals the vacancy's energy was 0.3 eV from the measured one on average and up to 1.1 eV off, and five vacancies other than O's in compounds with a gap were 0.2 to 1.1 eV too low; no alloy or metallic compound was checked, and of magnetic compounds only two oxides, whose O vacancies were 0.3 and 0.9 eV too high."}, "notes": ["It is in an antiferromagnetic supercell of 84 atoms that repeats every 10.8 Å.", "This functional tends to spread holes that may really be localised, with a distortion and a deep level, and no starting structure was made to localise a single one.", "Only the neutral defect was calculated, though in a crystal with a gap a charged one may cost less.", "An element's sites are numbered in the order in which the structure lists them.", "The remaining notes are on the crystal's structure and ground state.", "r²SCAN can choose the wrong magnetic order, or give one to a crystal that really has none."], "caution": "Some of these results are doubtful; see the notes after them.", "structure": {"cell": {"a": 6.604, "b": 7.301, "c": 8.822, "alpha": 83.56, "beta": 74.3, "gamma": 89.86}, "sites": [["La", "2i", 0.2234, 0.426, 0.6722], ["La", "2i", 0.4421, 0.0899, 0.2523], ["Cu", "2i", 0.057, 0.8391, 0.5492], ["Cu", "2i", 0.1671, 0.4041, 0.0734], ["Cu", "2i", 0.2764, 0.7039, 0.1543], ["Mn", "1a", 0, 0, 0], ["S", "2i", 0.0293, 0.9142, 0.283], ["S", "2i", 0.1802, 0.4069, 0.3315], ["S", "2i", 0.1804, 0.6924, 0.9187], ["S", "2i", 0.372, 0.2056, 0.9258], ["S", "2i", 0.41, 0.7707, 0.4997]], "relaxed_in": "r²SCAN", "starting_structure": "a measured one from the Crystallography Open Database"}, "values": {"formation_energy_with_its_atom_put_in_its_element_eV": 0.29, "the_same_with_no_atom_moved_eV": 0.57, "element_as": "fcc Cu (space group Fm-3m)", "change_of_net_moment_muB": null}, "ground_state": {"method": "r²SCAN", "program": "dft", "energy_above_hull_meV_per_atom": 6, "magnetic_order": "antiferromagnetic"}, "notes_on_the_results": {"notes": ["Of the sites that DFT relaxed, the cheapest is Cu3.", "Relaxing moves the nearest atoms: 4 S by between 0.08 Å inwards and 0.20 Å outwards; 1 Cu by 0.16 Å inwards.", "It has a net moment of 0.06 μB. This cell's electrons don't divide between the spins in whole numbers, as a lone defect's would, so its moment is unsure. The crystal's gap in r²SCAN is 1.77 eV, and the vacancy leaves 1.0 holes in the valence band or near it. Electrons or holes crowd the band of so small a cell, and an estimate of that, 0.05 eV, has been taken off the energy.", "A learned potential (PET-OMat) gave DFT its first guesses, and found no other low minimum by pushing the atoms around this vacancy. Also relaxed: Cu2, 0.08 eV higher (its largest move is Cu's 0.75 Å and its shortest new contact is Cu–Cu at 3.37 Å); Cu1, 0.15 eV higher (its largest move is S's 0.20 Å).", "The crystal lies above a mixture that has elemental Cu, so Cu's chemical potential in it may be above the element's, which would raise the energy by as much.", "The remaining notes are on the crystal's structure and ground state.", "Without a U, the gap in r²SCAN of a compound with moments on an open d shell can be several times too narrow."]}, "run_times": {"this_property": ["The learned potential PET-OMat, relaxations of a supercell with a vacancy (83 atoms, 3 defect positions): 76 s on 16 vCPUs (AMD EPYC).", "r²SCAN relaxation in a fixed cell, 5 runs (4 k-points, spin-polarised): from 76 s (84 atoms, 5 steps) to 2.3 min (83 atoms, 9 steps) on 16 vCPUs (AMD EPYC), summing to 7.8 min.", "r²SCAN single point, 11 runs (spin-polarised): from 13 s (42 atoms, 8 k-points) to 1.9 min (83 atoms, 12 k-points) on 16 vCPUs (AMD EPYC), summing to 10 min.", "Together these used 5.2 vCPU-hours.", "Its runs, timed or not, include those on the perfect crystal, but not any shared ones behind its element's energy."]}}